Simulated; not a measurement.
{"formula": "Ba2Cu3O4Cl2", "space_group": "I4/mmm", "property": "relaxed structure and ground state", "method": {"name": "optB88-vdW", "program": "VASP 6.6.1", "in_general": "The crystal is relaxed with density functional theory in VASP, a plane-wave PAW code, using optB88-vdW, a nonlocal van der Waals functional, with spin. DFT starts from a learned potential's guess (PET-MAD or PET-OMat) where that lies near the starting structure, and from the starting structure too where the guess goes far. A few collinear magnetic orders are tried wherever a moment survives, and the relaxation keeps the starting symmetry unless such an order lowers it. All this is at 0 K, for perfectly ordered crystals, without zero-point energy, spin–orbit coupling or a Hubbard U. VASP gives the energies, forces and stresses, and our own optimiser moves the atoms and the cell, with the stress corrected for the finite cutoff.", "caveats": ["The ground state's runs didn't search the filling of the open d or f shell, so a state of lower energy, perhaps with a gap, may have been missed."]}, "values": {"volume_Å3_per_atom": 19.43, "density_g_per_cm3": 4.66, "formation_energy_eV_per_atom": -1.758, "band_gap_eV": 0.0, "magnetic_order": "ferromagnetic", "net_spin_moment_μB_per_formula_unit": 0.8, "largest_atomic_spin_moment_μB": 0.44}, "structure": {"cell": {"a": 5.551, "c": 13.871}, "sites": [["Ba", "4e", 0, 0, 0.36], ["Cu", "2a", 0, 0, 0], ["Cu", "4c", 0, 0.5, 0], ["O", "8h", 0.245, 0.245, 0], ["Cl", "4d", 0, 0.5, 0.25]], "relaxed_in": "optB88-vdW", "starting_structure": "a measured one from the Crystallography Open Database", "before_relaxation": {"space_group": "I4/mmm", "cell": {"a": 5.517, "c": 13.808}, "sites": [["Ba", "4e", 0, 0, 0.36], ["Cu", "2a", 0, 0, 0], ["Cu", "4c", 0, 0.5, 0], ["O", "8h", 0.25, 0.25, 0], ["Cl", "4d", 0, 0.5, 0.25]]}}, "measured": ["Measured at an unlisted temperature: a = 5.517 Å and c = 13.808 Å (Kipka and Müller-Buschbaum, Zeitschrift für anorganische und allgemeine Chemie, 1976; COD 2002172). The relaxed volume is 1.7% larger. In the measured cell, the relaxed fractional coordinates put every atom within 0.04 Å of its measured place."], "notes_on_the_results": {"notes": ["Relaxed Ba₂Cu₃O₄Cl₂: space group I4/mmm, 11 atoms in the primitive cell, 19.43 Å³ per atom, 4.66 g/cm³", "Neighbours: Ba has 4 O at 2.79 Å and 4 Cl at 3.17 Å. Cu1 has 4 O at 1.92 Å [CuO₄ square]. Cu2 has 4 O at 1.96 Å [CuO₄ square]. O has 3 Cu (1 at 1.92 and 2 at 1.96 Å) and 2 Ba at 2.79 Å. Cl has 4 Ba at 3.17 Å. The shortest Cu–Cu distance is 2.78 Å, Ba–Cu 3.39 Å and Ba–Ba 3.88 Å.", "Formation energy: −1.758 eV per atom, from bcc Ba (space group Im-3m), fcc Cu (space group Fm-3m), O₂ molecules and Cl₂ molecules.", "Magnetism: undecided, since the lowest states are too close to rank with confidence. One has opposed spins and no net moment, and the results here are for another, which is ferromagnetic, with a net moment of 0.80 μB per formula unit (μ₀M = 0.044 T). The moments within atomic spheres, whose radii are about 0.4 of each atom's shortest bond and so grow with it, are Cu1 0.44, O 0.07 μB.", "This is the lowest state found from 14 collinear starts. On the structure relaxed from parallel spins, rougher runs with fewer k-points give the states these energies in meV per magnetic atom, by the share of Cu1–Cu1 pairs that are opposed: none at 5.55 Å and all at 7.97 Å, −1.3; parallel, 0; half at 5.55 Å and 3/4 at 7.97 Å, +6.8; all at 5.55 Å and half at 7.97 Å, +18.4. With the full k-points, and relaxed only where that promised a gain, the best other state lies 0.1 meV per magnetic atom higher. The list leaves out the state without moments, which lies at +46. The atoms that count as magnetic here are 1/3 of the Cu.", "Band gap (optB88-vdW): none, so it is a metal. Its electrons could fill whole bands, but these overlap the next by at least 0.90 eV. The density of states at the Fermi level, averaged over about 0.1 eV, is 0.24 per eV per atom. Its spin polarisation is 47%, in favour of the majority spin."]}, "run_times": {"this_calculation": ["VASP, optB88-vdW single point, 15 runs (11 atoms): from 45 s (36 k-points, spin-polarised, light settings) to 2.2 min (75 k-points, spin-polarised, light settings) on 16 vCPUs, summing to 22 min.", "VASP, optB88-vdW single point, 7 runs (spin-polarised): from 2.1 min (22 atoms, 32 k-points, light settings) to 14 min (44 atoms, 32 k-points, light settings) on 32 vCPUs, summing to 36 min.", "The learned potential PET-OMat, finite-difference Hessian to precondition DFT's relaxation (11 atoms): 14 s on 4 vCPUs (Intel Xeon).", "VASP, optB88-vdW relaxation (11 atoms, 147 k-points, spin-polarised, 4 steps): 7.5 min on 16 vCPUs (Intel Xeon).", "VASP, optB88-vdW single point with band energies (11 atoms, 200 k-points, bands at 60 k-points, spin-polarised): 2.1 min on 16 vCPUs (AMD EPYC).", "Together these used 28 vCPU-hours."]}}